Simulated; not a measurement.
{"formula": "LiBaScBr6", "space_group": "P-31c", "property": "refractive index and optical absorption", "method": {"name": "r²SCAN+rVV10 by independent particles, moved to HSE06's gap, without excitons, local fields, phonons or spin–orbit coupling", "program": "dft", "known_error": "In our tests on 54 crystals with direct gaps over 1.2 eV, it missed the refractive index measured below the gap by 3% on average, while Abbe numbers were about a quarter too high, and absorption near the edge was often only half the measured."}, "notes": ["The onsets rest on HSE06's gap, which is too narrow in such halides, and leave out excitons, which lower a real edge and so take back part of that error. In our tests on five, that gap lay from 1.5 eV under the measured edge of absorption to 0.3 above it.", "The remaining notes are on the crystal's structure and ground state.", "The gap of a halide in r²SCAN+rVV10 is typically 25 to 35% too narrow, by our tests."], "caution": "Some of these results are doubtful; see the notes after them.", "values": {"refractive_index_at_long_wavelengths": 1.83, "electronic_permittivity": 3.36, "refractive_index_at_589_nm": 1.88, "birefringence_at_long_wavelengths": 0.001, "birefringence_at_589_nm": 0.002, "abbe_number": 26, "onset_of_direct_absorption_at_1_per_μm_eV": 4.75, "onset_above_band_gap_eV": 0.01, "onset_of_direct_absorption_at_10_per_μm_eV": 4.81, "direct_absorption_at_589_nm_per_μm": 0, "efficiency_of_an_ideal_solar_cell_0.5_μm_thick_by_direct_absorption_percent": 0.0}, "structure": {"cell": {"a": 6.969, "c": 13.656}, "sites": [["Li", "2c", "1/3", "2/3", 0.25], ["Ba", "2b", 0, 0, 0], ["Sc", "2d", "2/3", "1/3", 0.25], ["Br", "12i", 0.0067, 0.3755, 0.6378]], "relaxed_in": "r²SCAN+rVV10", "starting_structure": "a calculated one from the Alexandria database"}, "ground_state": {"method": "r²SCAN+rVV10", "program": "dft", "energy_above_hull_meV_per_atom": 50, "magnetic_order": "none"}, "notes_on_the_results": {"notes": ["Every transition is moved up by 1.01 eV, which makes the least direct gap 4.75 eV, as in HSE06. That is also its band gap, to within 0.02 eV.", "The transition across r²SCAN+rVV10's least direct gap, at Γ, is weak: its Kane energy 2|p|²/m is 0.14 eV, as a mean over polarisations (0.22 across c and 0.00 along c). That is summed over the 2 transitions within about 0.03 eV of the lowest. The first transition at that point whose mean Kane energy is 1 eV or more lies 0.08 eV higher. But absorption is strong just above that gap, so the transition across the least direct gap doesn't describe the edge.", "Up to 12 eV, the mean ε₂, smoothed by 0.1 eV, has 5 peaks, of which the lowest in energy and the most prominent are 3.3 at 5.3 eV, 3.7 at 7.7 eV, 3.7 at 8.8 eV and 3.6 at 11.2 eV.", "Spin–orbit coupling, which is left out, narrows the least direct gap by 0.17 eV, and may move the onsets by as much."]}, "run_times": {"this_property": ["HSE06 single point with band energies (18 atoms, 12 k-points, bands at 3 k-points): 36 s on 16 vCPUs (Intel Xeon).", "r²SCAN+rVV10 single point with independent-particle optics (18 atoms, 32 k-points, 186 bands, k·p interpolation between the k-points): 2.5 min on 4 vCPUs (Intel Xeon).", "r²SCAN+rVV10 single point with independent-particle optics (18 atoms, 32 k-points, 1 k-point for the optics, 68 empty bands): 65 s on 4 vCPUs (Intel Xeon).", "Together these used 24 vCPU-minutes."]}}